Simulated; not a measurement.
{"formula": "NaHSO4", "space_group": "P2_1/c", "property": "effective masses", "method": {"name": "r²SCAN without spin–orbit coupling or phonons, as the bare bands' conductivity masses, averaged over each edge's carriers at 300 K", "program": "The DFT code and BoltzTraP2 26.3.1", "known_error": "We have no test on bands as narrow as its holes', whose masses depend strongly on the functional, and whose real carriers often hop as small polarons, while in our tests the electrons' masses of 12 semiconductors were 8% off HSE06's."}, "notes": ["A carrier's mass is the harmonic mean over directions.", "The distance to the next band is the least at one k-point, among the states within 0.1 eV of the edge.", "Values are capped at 50 mₑ. A heavier mass is only rough, and the interpolation's noise can make it far too light.", "Coordinates of k are in the reciprocal axes of the conventional cell.", "The remaining notes are on the crystal's structure and ground state.", "The gap in r²SCAN is typically 20 to 30% too narrow, by our tests."], "structure": {"cell": {"a": 5.128, "b": 7.522, "c": 9.292, "beta": 113.06}, "sites": [["Na", "4e", 0.0132, 0.0059, 0.2968], ["H", "4e", 0.3885, 0.542, 0.6256], ["S", "4e", 0.4038, 0.2244, 0.0628], ["O", "4e", 0.2291, 0.1237, 0.5607], ["O", "4e", 0.2831, 0.067, 0.1323], ["O", "4e", 0.2983, 0.7447, 0.3349], ["O", "4e", 0.3641, 0.1698, 0.9038]], "relaxed_in": "r²SCAN", "starting_structure": "a calculated one from the Materials Project"}, "values": {"electron_mass_mₑ": 0.56, "electron_masses_by_direction_mₑ": {"along b": 0.53, "at 21° from [10−1]": 0.56, "at 13° from [101]": 0.58}, "electron_density_of_states_mass_mₑ": 0.55, "effective_density_of_conduction_states_at_300_K_per_cm3": 1e+19, "conduction_bottom_at": "Γ", "distance_to_the_next_conduction_band_eV": 1.63, "hole_mass_mₑ": 19, "hole_masses_by_direction_mₑ": {"at 3° from c": 8.7, "along b": 38, "at 3° from the normal to the bc plane": "over 50"}, "hole_density_of_states_mass_mₑ": 23, "effective_density_of_valence_states_at_300_K_per_cm3": 2.7e+21, "valence_top_at": "zone-boundary point k = (0.5, 0, 0)", "distance_to_the_next_valence_band_eV": 0.0}, "ground_state": {"method": "r²SCAN", "program": "dft", "energy_above_hull_meV_per_atom": 0, "magnetic_order": "none"}, "notes_on_the_results": {"notes": ["The valence band comes within 0.02 eV of its top at Γ too.", "Holes, whose edge lies at the zone-boundary point k = (0.5, 0, 0): 8.67 mₑ at 3° from c, 37.6 along b and 77 at 3° from the normal to the bc plane, with a harmonic mean of 19.4. Their band comes within 0.02 eV of that edge at Γ, where the gap counts as direct. Their density-of-states mass, with all bands and valleys, is 22.5 mₑ. At the edge's own wavevector, the next band lies 0.12 eV lower. Among the states within 0.1 eV of the edge, that vertical distance falls to zero."]}, "run_times": {"this_property": ["r²SCAN single point with band energies, 5 runs (28 atoms, 36 k-points): from 13 s (bands at 57 k-points) to 49 s (bands at 320 k-points) on 16 vCPUs (AMD EPYC), summing to 2.0 min.", "r²SCAN single point with band energies (28 atoms, 36 k-points, bands at 1 k-point): 13 s on 4 vCPUs (AMD EPYC).", "BoltzTraP2, band interpolation and Boltzmann transport (28 atoms, 9 bands, 371 irreducible k-points): 5 s on 4 vCPUs (AMD EPYC).", "Together these used 34 vCPU-minutes."]}}